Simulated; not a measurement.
{"formula": "Sr6PdAu2N", "space_group": "P2_1/c", "property": "relaxed structure and formation energy", "method": {"name": "r²SCAN", "program": "dft", "known_error": "On alloys and other crystals with few anions or none in our tests, it missed measured formation enthalpies by 0.05 eV per atom and volumes by 1.5% on average. Its competing phases and elements may have used any of our builds. Put on one zero, their energies agreed within 0.13 meV per atom in nine of ten, but about one magnetic run in fifty ended in another state."}, "notes": ["A learned potential took the relaxation's first steps, and DFT finished it. No distortion of lower symmetry was looked for, except any that an order of spins or orbitals brings, so the crystal may be unstable against one.", "The values with spin–orbit coupling rest on a further run, with no atom moved. All the others leave it out.", "The hull is built from a list of measured and predicted phases of these elements, in the same method. Most of those were relaxed by a learned potential and then loosely by DFT, which in a few left the potential's cell as it was.", "In our tests the cohesive energies of 22 transition metals missed by 0.4 eV per atom on average, and a compound carries its elements' errors in proportion.", "The states at the Fermi level are averaged over about 0.1 eV.", "A label such as Sr1 counts that element's sites, in the structure's order.", "The formation energy is relative to fcc Sr (ferromagnetic in r²SCAN, unlike the real metal; the moments lower that metal by about 8 meV per Sr atom), fcc Pd (ferromagnetic in r²SCAN, unlike the real metal; the moments lower that metal by about 10 meV per Pd atom), fcc Au and N₂ molecules.", "Our list of phases has no other structure of this formula, so none was compared."], "structure": {"cell": {"a": 7.261, "b": 7.981, "c": 12.684, "beta": 123.27}, "sites": [["Sr", "4e", 0.1484, 0.1701, 0.4451], ["Sr", "4e", 0.2784, 0.7074, 0.4388], ["Sr", "4e", 0.3914, 0.0354, 0.2685], ["Pd", "2a", 0, 0, 0], ["Au", "4e", 0.2026, 0.0979, 0.7444], ["N", "2d", 0.5, 0, 0.5]], "relaxed_in": "r²SCAN", "before_relaxation": {"source": "a calculated one from the Alexandria database", "space_group": "P2_1/c", "cell": {"a": 7.316, "b": 8.065, "c": 12.733, "beta": 123.08}, "sites": [["Sr", "4e", 0.1477, 0.1696, 0.4455], ["Sr", "4e", 0.2799, 0.7071, 0.439], ["Sr", "4e", 0.3929, 0.0351, 0.2684], ["Pd", "2a", 0, 0, 0], ["Au", "4e", 0.2015, 0.0993, 0.7438], ["N", "2d", 0.5, 0, 0.5]]}}, "values": {"formation_energy_eV_per_atom": -0.611, "energy_above_hull_meV_per_atom": 67, "cohesive_energy_eV_per_atom": 3.26, "band_gap_eV": 0.0, "states_at_fermi_level_per_eV_per_atom": 0.63, "unenhanced_sommerfeld_coefficient_mJ_per_K2_per_mol_of_atoms": 1.48, "density_g_per_cm3": 5.62, "volume_Å3_per_atom": 30.73, "magnetic_order": "none", "formation_energy_with_spin_orbit_eV_per_atom": -0.61, "band_gap_with_spin_orbit_eV": 0.0, "states_at_fermi_level_with_spin_orbit_per_eV_per_atom": 0.62, "dimensions_of_bonding": 3, "is_polar": false, "nearest_neighbours_Å": {"Sr–N": 2.6, "Sr–Pd": 3.02, "Sr–Au": 3.17}, "neighbours": {"Sr1": "1 N at 2.63 Å, 1 Pd at 3.07 Å and 3 Au (1 at 3.18, 1 at 3.34 and 1 at 3.64 Å)", "Sr2": "1 N at 2.70 Å, 1 Pd at 3.02 Å, 3 Au (1 at 3.29, 1 at 3.33 and 1 at 3.81 Å) and 4 Sr at 3.70 to 3.82 Å", "Sr3": "1 N at 2.60 Å, 1 Pd at 3.02 Å and 2 Au at 3.17 and 3.22 Å", "Pd": "6 Sr (4 at 3.02 and 2 at 3.07 Å) [octahedron, angles 87 to 93°]", "Au": "8 Sr at 3.17 to 3.81 Å", "N": "6 Sr (2 at 2.60, 2 at 2.63 and 2 at 2.70 Å) [NSr₆ octahedron]"}, "shortest_distances_of_other_pairs_Å": {"Sr–Sr": 3.69}, "lowest_mixture_of_other_formulas": [{"formula": "Sr3Au2", "space_group": "R-3", "share_of_atoms": 0.375, "formation_energy_eV_per_atom": -0.693, "structure_is_from": "the Materials Project"}, {"formula": "Sr2N", "space_group": "R-3m", "share_of_atoms": 0.3, "formation_energy_eV_per_atom": -0.683, "structure_is_from": "the Materials Project"}, {"formula": "Sr2PdAu", "space_group": "P2_1/m", "share_of_atoms": 0.2, "formation_energy_eV_per_atom": -0.735, "structure_is_from": "Alexandria"}, {"formula": "Sr3Pd2", "space_group": "R-3", "share_of_atoms": 0.125, "formation_energy_eV_per_atom": -0.538, "structure_is_by_analogy": true}], "energy_above_that_mixture_meV_per_atom": 67}, "notes_on_the_results": {"notes": ["No lower state came from starting with parallel spins."]}, "run_times": {"relaxation_and_ground_state": ["The learned potential PET-MAD, first guess at the structure, which DFT may not use (20 atoms): 15 s on 4 vCPUs (AMD EPYC).", "r²SCAN single point, 5 runs (20 atoms): from 11 s (60 k-points, light settings) to 44 s (60 k-points, spin-polarised, light settings) on 16 vCPUs (Intel Xeon), summing to 2.8 min.", "r²SCAN relaxation (20 atoms, 72 k-points, 5 steps): 31 s on 16 vCPUs (Intel Xeon).", "r²SCAN single point with band energies (20 atoms, 72 k-points, bands at 144 k-points): 59 s on 16 vCPUs (Intel Xeon).", "r²SCAN single point with density of states (20 atoms, 36 k-points, 288-point k-mesh for the density of states): 41 s on 16 vCPUs (Intel Xeon).", "r²SCAN+SOC single point with density of states (20 atoms, 36 k-points, 288-point k-mesh for the density of states): 2.0 min on 16 vCPUs (Intel Xeon).", "Together these used 1.9 vCPU-hours."]}}